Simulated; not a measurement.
{"formula": "NaCeSn2Br8", "space_group": "P2/m", "property": "band gap", "method": {"name": "HSE06, without phonons or spin–orbit coupling", "program": "dft", "known_error": "We have no test on such magnets, and in our tests on 44 magnetic insulators of 3d metals HSE06 missed the measured gap by 0.7 eV on average."}, "notes": ["The least direct gap is taken within one spin.", "Spin–orbit coupling, which is left out, splits a partly filled f shell, and may change this gap markedly.", "Coordinates of k are in the reciprocal axes of the conventional cell.", "The remaining notes are on the crystal's structure and ground state.", "r²SCAN+U can choose the wrong magnetic order, or give one to a crystal that really has none."], "caution": "The crystal's structure or ground state is in some doubt; see the notes after the results.", "structure": {"cell": {"a": 6.77, "b": 8.775, "c": 7.144, "beta": 91.1}, "sites": [["Na", "1a", 0, 0, 0], ["Ce", "1b", 0, 0.5, 0], ["Sn", "2l", 0.5, 0.2395, 0.5], ["Br", "2m", 0.2645, 0, 0.6528], ["Br", "2n", 0.2407, 0.5, 0.665], ["Br", "4o", 0.2423, 0.2511, 0.1541]], "relaxed_in": "r²SCAN+U (U = 1 eV on Ce)", "starting_structure": "a calculated one from the Alexandria database"}, "values": {"band_gap_eV": 3.37, "gap_type": "between opposite spins", "valence_top_at": "zone-boundary point k = (0.5, 0.5, 0)", "conduction_bottom_at": "zone-boundary point k = (0, 0, 0.5)", "least_direct_gap_eV": 3.4, "least_direct_gap_at": "zone-boundary point k = (0.5, 0, 0)", "band_gap_with_spin_orbit_eV": null, "sizes_of_the_largest_moments_within_atomic_spheres_μB": {"Ce": 0.99}}, "ground_state": {"method": "r²SCAN+U", "program": "dft", "energy_above_hull_meV_per_atom": 35, "band_gap_eV": 2.09, "band_gap_with_spin_orbit_eV": 2.03, "magnetic_order": "ferromagnetic", "kind_of_order_is_decided_in_this_method": false}, "notes_on_the_results": {"notes": ["The valence top is in the minority spin, and the conduction bottom in the other.", "HSE06 with spin–orbit coupling isn't set up here for magnets. The change that the coupling makes in r²SCAN+U would leave a gap of 3.30 eV, but what it does to this partly filled shell there needn't hold in HSE06.", "The remaining notes are on the crystal's structure and ground state.", "The magnetic order is undecided, since the lowest states are too close to rank with confidence."]}, "run_times": {"this_property": ["HSE06 single point with band energies (12 atoms, 3×3×3 k-mesh, bands at 8 k-points, spin-polarised): 3.0 min on 16 vCPUs (AMD EPYC)."]}}